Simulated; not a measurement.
{"series": "Si3H8* + Cl* → SiH3SiH2SiH2* + HCl* on tetragonal WSi₂(112)", "what_changes": "the layer that covers the face", "about": "These values are gathered from the members' own records, and the series may have further members that aren't given here. A pair of members is compared in the methods that have both. The methods disagree on it if two put it in opposite orders, each by more than any stated margin, and it's otherwise too close to tell if one is within that margin. Signs are counted likewise. A percentage is null where the mean size is within the margin. Agreement between methods doesn't show that they're right.", "quantities": [{"quantity": "the top above the reactants, in eV", "methods_and_checks": ["Plane-wave PAW DFT. rev-vdW-DF2 made the structures and vibrations, from starts that learned potentials proposed, and r²SCAN+rVV10, optB88-vdW and RPBE are single points on those structures. optB88-vdW is close kin to rev-vdW-DF2, so their agreement shows little. RPBE has no dispersion, so it binds large fragments too weakly, to the slab and to each other. A star marks what is adsorbed. Energies are electronic, with no zero-point energy unless they say so. PET-MAD ran with D3 dispersion. A covered cell keeps its whole layer, and no barrier to getting through that is counted. Against 15 barriers of small molecules on Ru, Rh, Ir and NiAl, derived from measurements (three are those of functionals that match molecular beams, one of them RPBE), the mean absolute error was 0.41 eV (46% of the mean size) in rev-vdW-DF2, 0.50 (55%) in r²SCAN+rVV10, 0.35 (39%) in optB88-vdW and 0.16 (18%) in RPBE. On average rev-vdW-DF2 put the 7 from the gas 0.56 eV (77%) too low, the 5 splittings on the surface 0.29 eV (31%) too low and the 3 recombinations 0.28 eV (22%) too high. In rev-vdW-DF2, 29 differences between them of over 0.2 eV (0.87 on average) were 58% off, and 86% had the right sign. So rev-vdW-DF2 missed our pass mark (0.2 eV and 25%, with differences under 50% off and 85% right in sign). RPBE met it. Trends between faces are barely tested. No measured case had a halogen, a precursor or a large ligand, or was on Mo or a silicide. That check is of clean faces. Among spectators only two values were checked, water's binding among O on Ru and CO's barrier to burning among O on Rh (with 0.44 of a layer, against the measured 0.5), and the mean absolute error was 0.18 eV (20% of the mean size) in rev-vdW-DF2, 0.33 (37%) in r²SCAN+rVV10, 0.18 (21%) in optB88-vdW and 0.27 (30%) in RPBE. These are too few for a pass."], "members": [{"member": "none", "rev-vdW-DF2": 1.41, "r²SCAN+rVV10": 1.47, "optB88-vdW": 1.51, "RPBE": 1.65}, {"member": "Cl*, 10 in the cell, or 8.0 a nm²", "note": "Its own record lists doubts. ", "rev-vdW-DF2": 1.96, "r²SCAN+rVV10": 1.99, "optB88-vdW": 2.12, "RPBE": 2.71}], "agreement": {"margin": 0.05, "all methods but RPBE": {"on_each_member's_sign": {"agree": 2, "disagree": 0}, "on_each_pair's_order": {"agree": 1, "disagree": 0}}, "all methods": {"on_each_member's_sign": {"agree": 2, "disagree": 0}, "on_each_pair's_order": {"agree": 1, "disagree": 0}}, "r²SCAN+rVV10 against rev-vdW-DF2": {"on_each_member's_sign": {"agree": 2, "disagree": 0}, "on_each_pair's_order": {"agree": 1, "disagree": 0}, "mean_difference": 0.045, "mean_absolute_difference_as_percent_of_the_mean_size": 2.7, "mean_absolute_difference_in_changes_between_members_as_percent_of_their_mean_size": 5.5}, "optB88-vdW against rev-vdW-DF2": {"on_each_member's_sign": {"agree": 2, "disagree": 0}, "on_each_pair's_order": {"agree": 1, "disagree": 0}, "mean_difference": 0.13, "mean_absolute_difference_as_percent_of_the_mean_size": 7.7, "mean_absolute_difference_in_changes_between_members_as_percent_of_their_mean_size": 10.9}, "RPBE against rev-vdW-DF2": {"on_each_member's_sign": {"agree": 2, "disagree": 0}, "on_each_pair's_order": {"agree": 1, "disagree": 0}, "mean_difference": 0.495, "mean_absolute_difference_as_percent_of_the_mean_size": 29.4, "mean_absolute_difference_in_changes_between_members_as_percent_of_their_mean_size": 92.7}}}]}